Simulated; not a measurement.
{"formula": "Ni", "space_group": "Fm-3m", "property": "relaxed structure and ground state", "method": {"name": "r²SCAN+rVV10", "program": "dft", "in_general": "The crystal is relaxed with density functional theory in a plane-wave PAW code, using r²SCAN+rVV10, with spin. That is r²SCAN, a meta-GGA functional, with the nonlocal rVV10 term for dispersion forces. DFT starts from a learned potential's guess (PET-MAD or PET-OMat) where that lies near the starting structure, and from the starting structure too where the guess goes far. A few collinear magnetic orders are tried wherever a moment survives, and the relaxation keeps the starting symmetry unless such an order lowers it. All this is at 0 K, for perfectly ordered crystals, without zero-point energy, spin–orbit coupling or a Hubbard U.", "caveats": ["In our tests, without rVV10, r²SCAN made most magnetic metals' net moments too large, a few by over half. A weak moment can be several times too large, and even a large one may not be real."]}, "notes": ["In our tests, without rVV10, r²SCAN made most magnetic metals' net moments too large, a few by over half. A weak moment can be several times too large, and even a large one may not be real."], "structure": {"cell": {"a": 3.466}, "sites": [["Ni", "4a", 0, 0, 0]], "relaxed_in": "r²SCAN+rVV10", "starting_structure": "a measured one from the Crystallography Open Database", "before_relaxation": {"space_group": "Fm-3m", "cell": {"a": 3.524}, "sites": [["Ni", "4a", 0, 0, 0]]}}, "values": {"volume_Å3_per_atom": 10.41, "density_g_per_cm3": 9.36, "formation_energy_eV_per_atom": 0.0, "cohesive_energy_eV_per_atom": 4.91, "band_gap_eV": 0.0, "magnetic_order": "ferromagnetic", "net_spin_moment_μB_per_formula_unit": 0.74, "largest_atomic_spin_moment_μB": 0.81}, "measured": ["Measured at 293 K: a = 3.524 Å (Suh et al., Journal of Materials Science, 1988; COD 9013024). The relaxed volume is 4.9% smaller."], "notes_on_the_results": {"notes": ["Relaxed Ni: space group Fm-3m, 1 atom in the primitive cell, 10.41 Å³ per atom, 9.36 g/cm³", "Neighbours: Ni has 12 Ni at 2.45 Å [cuboctahedron].", "Formation energy: 0.000 eV per atom, from ferromagnetic fcc Ni (space group Fm-3m).", "Magnetism: ferromagnetic, with a net moment of 0.74 μB per formula unit (μ₀M = 0.831 T). The moments within atomic spheres, whose radii are about 0.4 of each atom's shortest bond and so grow with it, are Ni 0.81 μB.", "This is the lowest state found from seven collinear starts. On the structure relaxed from parallel spins, rougher runs with fewer k-points give the states these energies in meV per Ni, by the share of Ni–Ni pairs that are opposed: parallel, 0; 1/4 at 2.45 Å and half at 3.47 Å, +68; 1/3 at 2.45 Å and 1/3 at 3.47 Å (0.6 μB on Ni), +90; half at 2.45 Å and all at 3.47 Å (0.5 μB on Ni), +95. With each relaxed and with the full k-points, the best other state of short period lies 92 meV per Ni higher. An order that turns over less often, as with two layers up and two down, or unevenly, as with one spin in four, lies closer to parallel spins, at +68 meV per Ni in the rougher runs, but isn't counted as the best other state. The list leaves out further states, from +111 up.", "Band gap (r²SCAN+rVV10): none, so it is a metal. The density of states at the Fermi level, averaged over about 0.1 eV, is 1.16 per eV per atom. Its spin polarisation is 76%, in favour of the minority spin."]}, "run_times": {"this_calculation": ["r²SCAN+rVV10 single point, 11 runs: from 2 s (1 atom, 9×9×9 k-mesh, spin-polarised) to 12 s (2 atoms, 2,744 k-points, spin-polarised, light settings) on 4 vCPUs, summing to 62 s.", "r²SCAN+rVV10 relaxation, 2 runs (1 atom, spin-polarised): 13 s (27×27×27 k-mesh, 4 steps) and 32 s (20×20×20 k-mesh, 5 steps) on 4 vCPUs.", "r²SCAN+rVV10 relaxation, 2 runs (2 atoms, spin-polarised, 5 steps): 9 s (4,000 k-points) and 18 s (10,976 k-points) on 16 vCPUs (AMD EPYC).", "r²SCAN+rVV10 single point with band energies (1 atom, 27×27×27 k-mesh, bands at 572 k-points, spin-polarised): 8 s on 4 vCPUs (AMD EPYC).", "Together these used 15 vCPU-minutes."]}}